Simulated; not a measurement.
{"formula": "Sr2ZnBi2", "space_group": "Cmc2_1", "property": "band gap", "method": {"name": "HSE06, without phonons or spin–orbit coupling, but for the values that name the coupling", "program": "dft", "known_error": "In our tests on 27 semiconductors to which it gave under 1 eV, HSE06 missed the measured gap by 0.2 eV on average."}, "notes": ["The change that spin–orbit coupling makes to the gap is from HSE06 made self-consistent with it.", "In our tests on 16 gaps under 4 eV, HSE06 with the coupling was 0.2 eV narrower than measured on average, and it can be 1 eV narrower in an ionic crystal."], "caution": "Some of these results are doubtful; see the notes after them.", "values": {"band_gap_eV": 0.44, "gap_type": "direct", "valence_top_at": "Γ", "conduction_bottom_at": "Γ", "least_direct_gap_eV": 0.44, "band_gap_with_spin_orbit_eV": 0.0}, "structure": {"cell": {"a": 4.759, "b": 17.788, "c": 7.866}, "sites": [["Sr", "4a", 0, 0.0222, 0], ["Sr", "4a", 0, 0.207, 0.3147], ["Zn", "4a", 0, 0.4122, 0.1533], ["Bi", "4a", 0, 0.1652, 0.7371], ["Bi", "4a", 0, 0.4312, 0.7837]], "relaxed_in": "r²SCAN+rVV10", "starting_structure": "a calculated one from the Open Quantum Materials Database"}, "ground_state": {"method": "r²SCAN+rVV10", "program": "dft", "energy_above_hull_meV_per_atom": 20, "band_gap_eV": 0.29, "band_gap_with_spin_orbit_eV": 0.0, "magnetic_order": "none"}, "notes_on_the_results": {"notes": ["With the coupling, any gap is under 0.05 eV.", "The remaining notes are on the crystal's structure and ground state.", "The crystal lies 20 meV per atom above another structure of this formula, one built by analogy with a form of Ba₂ZnBi₂, in space group Ibam."]}, "run_times": {"this_property": ["HSE06 single point with band energies, 4 runs (10 atoms): from 25 s (45 k-points, bands at 3 k-points) to 39 s (48 k-points, bands at 4 k-points) on 16 vCPUs (AMD EPYC), summing to 2.0 min.", "HSE06+SOC single point with band energies (10 atoms, 45 k-points, bands at 1 k-point): 2.1 min on 32 vCPUs (AMD EPYC).", "Together these used 99 vCPU-minutes."]}}